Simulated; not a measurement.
{"material": "amorphous WO₃", "defect": "Cr in place of W", "method": "These results are calculated by density functional theory, in the hybrid HSE06 unless a key names another functional. The film is modelled by 6 periodic cells, with no surface, which were chosen from 7 for a low energy and a wide gap. First the learned potential PET-MAD-S 1.6 quenched them from the melt at about 70 K/ps, with springs to keep hot anions from pairing. r²SCAN then aged each by keeping whichever of over 100 local disturbances lowered it, and r²SCAN+rVV10 relaxed it to zero stress. Plain r²SCAN then relaxed its atoms once more. Each site is a random W atom of a cell. The film only relaxes about the defect, and isn't melted or annealed with it, so an impurity that was there during growth may be bonded otherwise. Our plane-wave PAW DFT code relaxed each charge at fixed volume and spin, first in r²SCAN (500 eV) from distorted starts and from the neighbouring charges' structures, and then in HSE06 (450 eV) from the best of those, at Γ. Spin–orbit coupling and zero-point motion are left out. Charged cells have Kumagai and Oba's correction, and vertical levels that of Gake et al., both in our own code, with the film's dielectric constants from perturbation theory in r²SCAN, at Γ in one to three of its cells.", "known_error": "In our tests, mostly on vacancies, H and main-group guests in oxides and nitrides, a site's thermodynamic level in HSE06 moved by 0.05 eV in VASP at the same structures (root mean square), by 0.2 in a cell four times as large, and by 0.2 with 60% more starts, which moved a mean of six sites by 0.1. Most hardly moved, and a few by 1 eV or more. Those starts moved HSE06's vertical levels by 0.4 eV, and formation energies in both HSE06 and r²SCAN by 0.2, apart from two sites in Si₃N₄. Where we compared them, HSE06's gaps of such cells lay from about 1.5 eV under measured ones (SiO₂ and AlN) to about 1 over (Nb₂O₅), so whether a level near an edge is in a real film's gap isn't settled.", "check_against_measurements": "In HSE06, eleven vertical levels in amorphous oxides were 0.9 eV from measured absorption, photoemission and detrapping energies (root mean square), which misses our bar of 0.6, though an absorption also has the attraction that these leave out. The error in a change was 1.2 eV, against 2.1 for predicting none. HSE06's thermodynamic levels in two silicate glasses failed against redox potentials in melts: under 80% of pairs were in order, and changes were worse than predicting none. A melt compensates each charge and these cells don't, and the errors follow the defect's charge, by about 1 eV for each unit.", "warnings": [], "definitions": "A level is the Fermi level at which two relaxed charges are equal in energy, whatever barrier lies between them. A vertical level keeps the atoms of its first charge, and has no attraction between electron and hole. Each method's edges are its own highest filled and lowest empty levels of the same cell with nothing added. They can be tail states, and they and the film's own traps can lie on the miscoordinated atoms that a fast quench leaves. U is the level at which a charge gains an electron less that at which it loses one. It is given only at sites where every carrier is on or beside the defect, and the spin on the Cr changes in both steps with no bond between anions made or broken, so its mean needn't be the difference of the mean levels. A carrier counts as spread if under about half of it lies in a sphere of 15 atoms' volume. So small a cell can't hold a shallow, hydrogen-like state. A state with no unpaired electron is spin-restricted. Each method has its own state of each charge, which is the lowest that it found, except that one with a spread carrier has to be 0.7 eV lower to count, and one with a carrier trapped elsewhere 0.5 eV. Charges that weren't tried can be lower, as the film itself can trap further carriers. A bond is any contact within 0.45 Å of the covalent radii's sum that no third atom bridges at over 80°. Formation energies have the Fermi level at the method's own valence edge, and exchange atoms with bcc Cr and bcc W. They leave out what the glass itself gained, where undoing the defect shows a gain. If the Cr held all the change, its formal valence would be the charge plus 6. An atom's spin or share is that in its Voronoi cell.", "charges_tried": ["+1", "0", "−1", "−2", "−3", "−4"], "site": "2 of 6", "place_angstrom": [5.02, 11.34, 6.17], "bonds_of_the_W_that_was_there_in_r2scan": "O at 1.75, O at 1.83, O at 1.83, O at 1.84, O at 1.99 Å", "the_host_cells_atoms_by_number_of_bonds_in_r2scan": {"O": {"1": 19, "2": 58, "3": 4}, "W": {"5": 15, "6": 12}}, "structure_before_relaxing_made_from_the_r2scan_host": {"lattice_angstrom": [[9.794, -2.125, -1.981], [-2.135, 13.825, -0.435], [-2.049, -0.356, 15.87]], "positions_angstrom": {"O1": [0.78, 3.39, 9.56], "O2": [3.49, 8.09, 4.12], "O3": [7.04, 2.74, 9.49], "O4": [1.78, 6.83, 13.03], "O5": [-0.27, 7.88, 4.5], "O6": [2.2, 2.24, 11.39], "O7": [0.36, 8.74, 12.01], "O8": [5.17, 2.15, 13.73], "O9": [0.74, 8.05, 9.53], "O10": [2.7, 1.98, 8.86], "O11": [0.16, 4.12, 12.23], "O12": [7.6, 4.04, 3.63], "O13": [1.6, 5.73, 10.34], "O14": [3.06, 12.86, 13.17], "O15": [6.7, 0.85, 7.59], "O16": [-3.79, 3.27, 6.78], "O17": [1.76, 8.35, 6.34], "O18": [1.14, 0.55, 2.62], "O19": [4.11, 7.85, 7.88], "O20": [4.82, 11.45, 7.98], "O21": [-0.67, 11.83, 12.25], "O22": [6.52, 8.84, 3.23], "O23": [2.65, 3.65, 4.34], "O24": [5.3, 9.58, 9.91], "O25": [6.31, 9.47, 0.43], "O26": [5.66, 7.58, 5.26], "O27": [7.62, 1.53, 2.69], "O28": [-0.51, 7.17, 7.31], "O29": [4.57, 9.78, -1.5], "O30": [6.61, 11.49, 11.21], "O31": [6.63, 1.05, 11.46], "O32": [2.16, 10.66, 11.9], "O33": [4.09, 12.03, 10.43], "O34": [2.71, 9.66, 9.32], "O35": [6.29, 10.6, 5.08], "O36": [6.04, -1.4, 5.83], "O37": [7.24, 10.96, 8.69], "O38": [0.91, 2.49, 6.71], "O39": [-0.95, 12.37, 6.04], "O40": [4.49, 6.76, 13.22], "O41": [4.12, 0.53, 11.91], "O42": [4.49, 6.75, 10.45], "O43": [-1.43, 12.28, 0.73], "O44": [1.27, 5.13, 7.83], "O45": [3.73, 10.32, 1.22], "O46": [3.11, 4.63, 12.0], "O47": [-1.84, 11.45, 8.54], "O48": [4.05, 9.77, 6.14], "O49": [-1.33, 9.64, 6.51], "O50": [4.67, 7.76, 1.75], "O51": [3.35, -2.22, 14.69], "O52": [6.8, 6.34, 3.0], "O53": [5.23, 2.81, 2.49], "O54": [-1.17, 12.67, 15.07], "O55": [3.34, 6.13, 5.99], "O56": [4.64, 10.45, 12.72], "O57": [8.07, -0.23, 9.7], "O58": [1.12, 7.19, -2.17], "O59": [-1.34, 3.92, 7.62], "O60": [4.84, 0.87, 9.53], "O61": [8.77, 12.58, -2.27], "O62": [6.22, 11.8, -0.82], "O63": [7.95, -0.48, 4.18], "O64": [2.14, -0.45, 10.26], "O65": [5.45, 3.62, 5.12], "O66": [0.21, 10.73, 9.99], "O67": [8.89, 9.77, 1.45], "O68": [9.02, -2.04, 2.27], "O69": [4.41, 5.65, 3.75], "O70": [6.64, -0.77, 1.62], "O71": [-0.5, 9.56, 14.3], "O72": [-0.48, 2.97, 0.3], "O73": [-2.44, 10.33, 10.89], "O74": [-2.66, 11.1, 14.05], "O75": [-1.06, 5.86, 9.65], "O76": [9.3, 0.35, 1.03], "O77": [1.97, 3.11, 1.66], "O78": [3.4, 3.76, 6.96], "O79": [1.06, 7.68, 15.47], "O80": [2.87, 8.23, 11.2], "O81": [6.25, 12.9, 6.28], "W82": [-1.37, 7.89, 5.78], "W83": [4.08, 8.39, 9.59], "W84": [7.8, 10.71, 0.57], "W85": [3.86, 4.46, 5.2], "W86": [0.3, 6.44, 8.84], "W87": [3.14, 0.95, 10.46], "W88": [7.45, 0.43, 5.83], "W89": [0.37, 7.89, 13.74], "W90": [-0.54, 11.38, 13.96], "W91": [6.66, 1.11, 9.43], "W92": [7.64, 9.24, 4.65], "W93": [8.11, -0.36, 2.34], "W94": [3.12, 11.07, 13.69], "W95": [0.65, 2.07, 1.54], "W96": [-1.53, 11.64, 10.33], "W97": [1.44, 4.02, 11.14], "W98": [1.84, 3.31, 7.85], "W99": [6.46, 2.58, 3.63], "W100": [1.38, 9.58, 10.7], "W101": [4.5, 9.05, 0.44], "W102": [3.37, 8.0, 5.96], "W103": [5.62, 11.82, 9.71], "W104": [3.34, 6.47, 12.02], "W105": [5.26, 7.28, 3.53], "W106": [-3.26, 12.57, 14.91], "W107": [5.8, 0.74, 13.03], "Cr108": [5.02, 11.34, 6.17]}}, "gap_in_hse06_ev": 3.94, "gap_in_r2scan_ev": 2.89, "levels": [{"charges": "+1/0", "above_valence_edge_in_hse06_ev": 1.16, "below_conduction_edge_in_hse06_ev": 2.78, "above_valence_edge_in_r2scan_ev": 0.46, "notes_on_hse06": ["Here the spin changes on the atoms beside the Cr, and hardly on the Cr itself."]}, {"charges": "0/−1", "above_valence_edge_in_hse06_ev": 1.85, "below_conduction_edge_in_hse06_ev": 2.09, "above_valence_edge_in_r2scan_ev": 1.65}, {"charges": "−1/−2", "above_valence_edge_in_hse06_ev": 2.69, "below_conduction_edge_in_hse06_ev": 1.25, "above_valence_edge_in_r2scan_ev": 2.33}, {"charges": "−2/−3", "above_valence_edge_in_hse06_ev": 3.52, "below_conduction_edge_in_hse06_ev": 0.42, "above_valence_edge_in_r2scan_ev": 3.1}, {"charges": "−3/−4", "above_valence_edge_in_hse06_ev": 3.56, "below_conduction_edge_in_hse06_ev": 0.38, "above_valence_edge_in_r2scan_ev": 2.86, "notes_on_hse06": ["Here a carrier lies mainly on the film's atoms beyond the defect's first neighbours at charge −4, in a trap that the film has anyway or that the defect made."]}], "vertical_levels": [{"from_charge": "+1", "to_charge": "0", "above_valence_edge_in_hse06_ev": 3.21, "below_conduction_edge_in_hse06_ev": 0.73}, {"from_charge": "0", "to_charge": "−1", "above_valence_edge_in_hse06_ev": 3.63, "below_conduction_edge_in_hse06_ev": 0.31}, {"from_charge": "−1", "to_charge": "0", "above_valence_edge_in_hse06_ev": 0.44, "below_conduction_edge_in_hse06_ev": 3.5}, {"from_charge": "−2", "to_charge": "−1", "above_valence_edge_in_hse06_ev": 1.43, "below_conduction_edge_in_hse06_ev": 2.51}, {"from_charge": "−3", "to_charge": "−2", "above_valence_edge_in_hse06_ev": 1.86, "below_conduction_edge_in_hse06_ev": 2.07}], "u_by_charge_in_hse06_ev": {"−1": 0.84, "−2": 0.83}, "states_in_hse06": [{"charge": "+1", "unpaired_electrons": 1, "carriers": "on or beside the defect", "lowest_of_the_charges_tried_at_fermi_levels": "below 1.16 eV", "formation_energy_in_r2scan_ev": 2.05, "correction_included_in_hse06_ev": -0.06, "bonds_of_the_added_Cr": "O at 1.59, O at 1.62, O at 1.63, O at 1.64 Å", "atoms_with_most_spin": [{"atom": "O81", "spin": 0.91, "from_the_added_atom_angstrom": 2.7, "bonds": "W at 1.92 Å"}], "other_minima": [{"uncorrected_energy_over_this_in_hse06_ev": 0.22, "unpaired_electrons": 1, "carriers": "some trapped elsewhere in the film"}, {"uncorrected_energy_over_this_in_hse06_ev": 0.22, "unpaired_electrons": 1}, {"uncorrected_energy_over_this_in_hse06_ev": 0.31, "unpaired_electrons": 1}], "unpaired_electrons_tried_in_either_method": [1], "starts": {"HSE06": 4, "r²SCAN": 16}, "largest_force_ev_per_angstrom": 0.046, "relaxed_positions_of_atoms_that_moved_over_0.15_angstrom": {"O15": [6.82, 0.65, 7.59], "O16": [-3.83, 3.16, 6.68], "O20": [5.06, 11.33, 7.72], "O22": [6.36, 8.91, 3.38], "O26": [5.48, 7.55, 5.31], "O33": [4.06, 11.9, 10.1], "O35": [6.14, 10.6, 5.32], "O36": [6.23, -1.47, 5.91], "O39": [-1.12, 12.42, 6.09], "O42": [4.4, 6.71, 10.34], "O48": [3.77, 9.84, 6.03], "O55": [3.18, 6.08, 5.91], "O59": [-1.59, 4.1, 7.55], "O65": [5.36, 3.52, 5.04], "O81": [6.61, 13.15, 6.13], "W102": [3.26, 7.9, 5.91], "W103": [5.69, 11.72, 9.62], "Cr108": [4.81, 11.08, 6.12]}}, {"charge": "0", "unpaired_electrons": 0, "lowest_of_the_charges_tried_at_fermi_levels": "above 1.16 eV and below 1.85 eV", "formation_energy_in_r2scan_ev": 2.5, "bonds_of_the_added_Cr": "O at 1.60, O at 1.61, O at 1.62, O at 1.64 Å", "other_minima": [{"uncorrected_energy_over_this_in_hse06_ev": 0.31, "unpaired_electrons": 0}], "unpaired_electrons_tried_in_either_method": [0], "starts": {"HSE06": 2, "r²SCAN": 11}, "largest_force_ev_per_angstrom": 0.016, "relaxed_positions_of_atoms_that_moved_over_0.15_angstrom": {"O3": [6.96, 2.6, 9.36], "O5": [-0.37, 7.76, 4.53], "O8": [5.26, 2.19, 13.6], "O15": [6.66, 0.64, 7.53], "O16": [-3.87, 3.13, 6.68], "O20": [5.03, 11.28, 7.72], "O22": [6.36, 8.88, 3.42], "O23": [2.68, 3.47, 4.32], "O24": [5.3, 9.46, 9.79], "O26": [5.46, 7.49, 5.31], "O31": [6.63, 0.92, 11.37], "O33": [4.05, 11.86, 10.09], "O35": [6.2, 10.58, 5.36], "O36": [6.31, -1.5, 5.89], "O40": [4.56, 6.74, 13.08], "O42": [4.38, 6.68, 10.32], "O48": [3.79, 9.81, 5.97], "O53": [5.24, 2.62, 2.56], "O55": [3.13, 6.05, 5.89], "O59": [-1.58, 4.0, 7.48], "O81": [6.71, 13.26, 6.21], "W88": [7.61, 0.29, 5.83], "W91": [6.6, 0.97, 9.33], "W99": [6.42, 2.42, 3.73], "W102": [3.25, 7.87, 5.88], "W103": [5.67, 11.74, 9.59], "Cr108": [4.84, 11.03, 6.12]}}, {"charge": "−1", "unpaired_electrons": 1, "carriers": "on or beside the defect", "lowest_of_the_charges_tried_at_fermi_levels": "above 1.85 eV and below 2.69 eV", "formation_energy_in_r2scan_ev": 4.15, "correction_included_in_hse06_ev": 0.1, "bonds_of_the_added_Cr": "O at 1.53, O at 1.79, O at 1.81, O at 1.84, O at 1.88 Å", "atoms_with_most_spin": [{"atom": "Cr108", "spin": 1.04}, {"atom": "O36", "spin": -0.17, "from_the_added_atom_angstrom": 1.5, "bonds": "Cr at 1.53 Å"}], "unpaired_electrons_tried_in_either_method": [1], "starts": {"HSE06": 1, "r²SCAN": 10}, "largest_force_ev_per_angstrom": 0.031, "relaxed_positions_of_atoms_that_moved_over_0.15_angstrom": {"O2": [3.9, 8.24, 4.17], "O3": [7.06, 2.57, 9.38], "O4": [1.74, 6.85, 13.19], "O5": [-0.11, 7.83, 4.56], "O9": [0.61, 8.02, 9.71], "O10": [2.82, 2.07, 8.89], "O11": [0.09, 3.96, 12.25], "O12": [7.7, 4.04, 3.9], "O13": [1.49, 5.7, 10.44], "O15": [6.57, 0.68, 7.52], "O17": [2.19, 8.86, 6.21], "O18": [1.18, 0.7, 2.56], "O19": [3.88, 7.56, 8.06], "O22": [6.62, 8.72, 3.35], "O23": [2.48, 3.78, 4.35], "O24": [5.25, 9.43, 9.82], "O25": [6.39, 9.59, 0.49], "O26": [5.84, 7.04, 5.25], "O27": [7.77, 1.58, 2.82], "O28": [-0.22, 7.23, 7.3], "O29": [4.6, 9.86, -1.37], "O30": [6.48, 11.4, 11.12], "O33": [3.98, 11.89, 10.32], "O34": [2.66, 9.52, 9.42], "O35": [6.56, 10.63, 5.1], "O36": [6.11, -2.27, 5.72], "O37": [7.2, 10.82, 8.63], "O39": [-0.8, 12.36, 5.98], "O40": [4.43, 6.69, 13.4], "O42": [4.44, 6.66, 10.64], "O43": [-1.42, 12.43, 0.7], "O45": [3.86, 10.27, 1.47], "O46": [3.01, 4.62, 12.13], "O47": [-1.66, 11.33, 8.52], "O48": [4.94, 9.32, 6.47], "O50": [4.86, 7.7, 1.7], "O52": [6.95, 6.21, 2.92], "O53": [5.44, 2.87, 2.42], "O54": [-1.17, 12.8, 14.99], "O55": [3.26, 6.23, 5.86], "O57": [7.98, -0.36, 9.63], "O58": [1.09, 7.26, -1.96], "O59": [-1.18, 3.7, 7.78], "O65": [5.3, 3.64, 4.99], "O67": [8.99, 9.93, 1.37], "O68": [9.1, -1.9, 2.23], "O69": [4.33, 5.65, 3.57], "O70": [6.7, -0.63, 1.56], "O75": [-1.15, 5.87, 9.49], "O79": [1.07, 7.8, 15.61], "O81": [6.11, 12.74, 6.25], "W82": [-1.2, 7.9, 5.83], "W83": [4.0, 8.23, 9.69], "W85": [3.76, 4.57, 5.1], "W89": [0.35, 7.95, 13.91], "W91": [6.61, 0.95, 9.34], "W101": [4.6, 9.08, 0.56], "W102": [3.67, 8.09, 5.98], "W103": [5.47, 11.66, 9.54], "W104": [3.28, 6.44, 12.2], "W105": [5.45, 7.11, 3.54], "Cr108": [5.17, 11.11, 6.13]}}, {"charge": "−2", "unpaired_electrons": 2, "carriers": "on or beside the defect", "lowest_of_the_charges_tried_at_fermi_levels": "above 2.69 eV and below 3.52 eV", "formation_energy_in_r2scan_ev": 6.48, "correction_included_in_hse06_ev": 0.33, "bonds_of_the_added_Cr": "O at 1.68, O at 1.78, O at 1.79, O at 1.86, O at 2.02 Å", "atoms_with_most_spin": [{"atom": "Cr108", "spin": 1.87}], "unpaired_electrons_tried_in_either_method": [0, 2], "starts": {"HSE06": 1, "r²SCAN": 14}, "largest_force_ev_per_angstrom": 0.033, "relaxed_positions_of_atoms_that_moved_over_0.15_angstrom": {"O3": [6.93, 2.66, 9.37], "O12": [7.55, 4.04, 3.86], "O15": [6.59, 0.7, 7.56], "O16": [-3.9, 3.16, 6.7], "O17": [1.77, 8.43, 6.21], "O18": [1.2, 0.73, 2.54], "O23": [2.53, 3.79, 4.35], "O24": [5.3, 9.4, 9.9], "O25": [6.39, 9.6, 0.46], "O36": [6.19, -1.46, 5.83], "O42": [4.37, 6.62, 10.43], "O43": [-1.4, 12.46, 0.7], "O47": [-1.79, 11.32, 8.58], "O54": [-1.13, 12.81, 15.0], "O59": [-1.59, 3.87, 7.57], "O61": [8.8, 12.7, -2.35], "O67": [8.97, 9.99, 1.41], "O68": [9.1, -1.85, 2.19], "O70": [6.69, -0.58, 1.52], "O76": [9.32, 0.49, 0.94], "O77": [1.96, 3.27, 1.55], "W84": [7.86, 10.89, 0.54], "W88": [7.43, 0.2, 5.79], "W91": [6.57, 1.02, 9.33], "W93": [8.13, -0.16, 2.28], "W99": [6.41, 2.53, 3.8], "W103": [5.57, 11.77, 9.58]}}, {"charge": "−3", "unpaired_electrons": 3, "carriers": "on or beside the defect", "lowest_of_the_charges_tried_at_fermi_levels": "above 3.52 eV and below 3.56 eV", "formation_energy_in_r2scan_ev": 9.58, "correction_included_in_hse06_ev": 0.66, "bonds_of_the_added_Cr": "O at 1.88, O at 1.89, O at 1.90, O at 1.91, O at 2.01 Å", "atoms_with_most_spin": [{"atom": "Cr108", "spin": 2.73}], "other_minima": [{"uncorrected_energy_over_this_in_hse06_ev": 0.28, "unpaired_electrons": 1, "carriers": "some trapped elsewhere in the film"}], "unpaired_electrons_tried_in_either_method": [1, 3], "starts": {"HSE06": 2, "r²SCAN": 13}, "largest_force_ev_per_angstrom": 0.038, "relaxed_positions_of_atoms_that_moved_over_0.15_angstrom": {"O2": [3.82, 8.11, 4.06], "O3": [6.97, 2.61, 9.34], "O4": [1.73, 6.85, 13.17], "O5": [-0.21, 7.6, 4.53], "O7": [0.34, 8.78, 12.2], "O9": [0.6, 8.03, 9.78], "O12": [7.68, 4.02, 4.08], "O15": [6.61, 0.62, 7.58], "O16": [-3.99, 3.01, 6.55], "O17": [2.04, 8.72, 6.08], "O18": [1.27, 0.72, 2.47], "O19": [3.85, 7.63, 8.01], "O20": [4.67, 11.49, 7.99], "O22": [6.65, 8.68, 3.25], "O23": [2.54, 3.75, 4.34], "O24": [5.21, 9.44, 9.83], "O25": [6.43, 9.6, 0.47], "O26": [5.86, 7.18, 5.23], "O27": [7.9, 1.62, 2.83], "O28": [-0.17, 7.26, 7.35], "O29": [4.62, 9.85, -1.38], "O30": [6.54, 11.34, 11.1], "O34": [2.62, 9.55, 9.41], "O35": [6.67, 10.57, 5.0], "O36": [6.28, -1.5, 5.86], "O37": [7.12, 10.82, 8.56], "O39": [-0.66, 12.2, 6.01], "O42": [4.4, 6.65, 10.57], "O43": [-1.4, 12.46, 0.68], "O45": [3.91, 10.28, 1.45], "O46": [3.01, 4.61, 12.11], "O47": [-1.67, 11.27, 8.53], "O48": [4.68, 9.45, 6.31], "O49": [-1.26, 9.5, 6.47], "O50": [4.88, 7.68, 1.65], "O52": [6.91, 6.14, 2.9], "O53": [5.54, 2.77, 2.6], "O54": [-1.15, 12.79, 14.98], "O58": [1.1, 7.26, -1.93], "O59": [-1.9, 3.83, 7.48], "O60": [4.75, 0.74, 9.51], "O61": [8.77, 12.69, -2.42], "O63": [8.05, -0.59, 4.07], "O65": [5.34, 3.53, 5.19], "O67": [9.02, 9.99, 1.37], "O68": [9.2, -1.83, 2.17], "O69": [4.43, 5.56, 3.61], "O70": [6.76, -0.5, 1.54], "O71": [-0.5, 9.61, 14.45], "O75": [-1.15, 5.86, 9.48], "O76": [9.4, 0.5, 0.9], "O77": [2.02, 3.25, 1.46], "O79": [1.11, 7.79, 15.6], "O81": [6.46, 12.91, 6.28], "W82": [-1.27, 7.75, 5.82], "W83": [3.97, 8.26, 9.65], "W84": [7.9, 10.89, 0.52], "W85": [3.83, 4.55, 5.08], "W88": [7.4, -0.02, 5.76], "W89": [0.36, 7.95, 13.92], "W91": [6.58, 0.98, 9.31], "W92": [7.81, 9.24, 4.64], "W93": [8.22, -0.1, 2.29], "W95": [0.73, 2.19, 1.43], "W99": [6.49, 2.43, 3.96], "W101": [4.66, 9.09, 0.54], "W102": [3.59, 8.09, 5.89], "W103": [5.43, 11.75, 9.58], "W104": [3.26, 6.43, 12.14], "W105": [5.5, 7.16, 3.51], "Cr108": [5.4, 11.2, 6.25]}}, {"charge": "−4", "unpaired_electrons": 2, "carriers": "some trapped elsewhere in the film", "lowest_of_the_charges_tried_at_fermi_levels": "above 3.56 eV", "formation_energy_in_r2scan_ev": 12.44, "correction_included_in_hse06_ev": 0.74, "bonds_of_the_added_Cr": "O at 1.88, O at 1.89, O at 1.90, O at 1.90, O at 2.02 Å", "atoms_with_most_spin": [{"atom": "Cr108", "spin": 2.73}, {"atom": "W94", "spin": -0.62, "from_the_added_atom_angstrom": 7.9, "bonds": "O at 1.74, O at 1.94, O at 1.95, O at 2.00, O at 2.04, O at 2.06 Å"}], "other_minima": [{"uncorrected_energy_over_this_in_hse06_ev": 0.0, "unpaired_electrons": 4}], "unpaired_electrons_tried_in_either_method": [0, 2, 4], "starts": {"HSE06": 4, "r²SCAN": 16}, "largest_force_ev_per_angstrom": 0.046, "relaxed_positions_of_atoms_that_moved_over_0.15_angstrom": {"O2": [3.83, 8.13, 4.05], "O3": [6.92, 2.64, 9.33], "O4": [1.73, 6.84, 13.2], "O5": [-0.19, 7.59, 4.53], "O7": [0.38, 8.81, 12.25], "O9": [0.57, 8.05, 9.81], "O12": [7.69, 4.02, 4.07], "O13": [1.51, 5.73, 10.47], "O15": [6.63, 0.62, 7.59], "O16": [-3.97, 3.02, 6.57], "O17": [2.05, 8.7, 6.07], "O18": [1.25, 0.75, 2.48], "O19": [3.87, 7.66, 8.01], "O20": [4.68, 11.51, 8.02], "O22": [6.69, 8.71, 3.22], "O24": [5.22, 9.42, 9.86], "O25": [6.46, 9.59, 0.48], "O26": [5.89, 7.27, 5.19], "O27": [7.91, 1.63, 2.83], "O28": [-0.18, 7.28, 7.36], "O29": [4.56, 9.68, -1.38], "O30": [6.59, 11.35, 11.08], "O31": [6.5, 1.07, 11.4], "O34": [2.61, 9.55, 9.43], "O35": [6.69, 10.56, 5.03], "O36": [6.31, -1.5, 5.88], "O37": [7.12, 10.81, 8.53], "O39": [-0.64, 12.21, 6.05], "O40": [4.43, 6.64, 13.33], "O42": [4.36, 6.64, 10.57], "O43": [-1.34, 12.46, 0.72], "O45": [3.94, 10.32, 1.38], "O46": [2.98, 4.6, 12.1], "O47": [-1.66, 11.24, 8.54], "O48": [4.66, 9.48, 6.31], "O49": [-1.24, 9.51, 6.46], "O50": [4.9, 7.69, 1.64], "O52": [6.94, 6.16, 2.89], "O53": [5.53, 2.77, 2.62], "O54": [-1.14, 12.8, 14.99], "O58": [1.12, 7.29, -1.9], "O59": [-1.88, 3.84, 7.49], "O60": [4.72, 0.75, 9.47], "O61": [8.66, 12.68, -2.42], "O63": [8.06, -0.58, 4.08], "O65": [5.37, 3.53, 5.2], "O66": [0.26, 10.76, 10.17], "O67": [9.05, 10.02, 1.4], "O68": [9.19, -1.82, 2.15], "O69": [4.49, 5.58, 3.63], "O70": [6.75, -0.5, 1.57], "O71": [-0.51, 9.61, 14.5], "O72": [-0.46, 3.13, 0.2], "O75": [-1.16, 5.87, 9.49], "O76": [9.36, 0.51, 0.88], "O77": [2.04, 3.23, 1.45], "O79": [1.07, 7.72, 15.69], "O80": [2.81, 8.17, 11.33], "O81": [6.49, 12.92, 6.29], "W82": [-1.26, 7.76, 5.82], "W83": [3.96, 8.26, 9.66], "W84": [7.92, 10.88, 0.5], "W85": [3.87, 4.56, 5.08], "W88": [7.42, -0.01, 5.78], "W89": [0.38, 7.97, 14.01], "W91": [6.56, 1.0, 9.33], "W92": [7.82, 9.23, 4.65], "W93": [8.22, -0.12, 2.29], "W94": [3.0, 11.14, 13.8], "W95": [0.71, 2.2, 1.41], "W99": [6.52, 2.43, 3.95], "W100": [1.35, 9.56, 10.87], "W101": [4.68, 9.11, 0.49], "W102": [3.62, 8.11, 5.89], "W103": [5.47, 11.78, 9.6], "W104": [3.23, 6.43, 12.16], "W105": [5.52, 7.2, 3.47], "W106": [-3.37, 12.67, 14.8], "Cr108": [5.43, 11.21, 6.29]}}]}